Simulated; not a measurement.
{"formula": "BiGa2RuO8", "space_group": "Cmmm", "property": "altermagnetism and spin splitting", "method": {"name": "r²SCAN", "program": "dft", "known_error": "Its classing of a given order agreed with a second analysis for all 137 antiferromagnets in our tests, so it is as sure as the calculated order and structure."}, "notes": ["The values leave out spin–orbit coupling.", "The remaining notes are on the crystal's structure and ground state.", "The magnetic orders were compared without spin–orbit coupling, which is strong on Ru, and can change which is lowest.", "r²SCAN can choose the wrong magnetic order, or give one to a crystal that really has none."], "caution": "The crystal's structure or ground state is in some doubt; see the notes after the results.", "structure": {"cell": {"a": 6.454, "b": 6.513, "c": 6.286}, "sites": [["Bi", "2a", 0, 0, 0], ["Ga", "4l", 0, 0.5, 0.2533], ["Ru", "2d", 0, 0, 0.5], ["O", "4g", 0.3192, 0, 0], ["O", "4h", 0.2939, 0, 0.5], ["O", "8n", 0, 0.2005, 0.2694]], "relaxed_in": "r²SCAN", "starting_structure": "a calculated one from the Alexandria database"}, "values": {"is_altermagnet": false, "largest_spin_moment_within_a_sphere_μB": 0.56}, "ground_state": {"method": "r²SCAN", "program": "dft", "energy_above_hull_meV_per_atom": 61, "magnetic_order": "antiferromagnetic"}, "notes_on_the_results": {"notes": ["In the calculated order, spins are opposed in all of the Ru–Ru pairs at 4.58 Å and in all at 6.29 Å. The real crystal's pattern can be another.", "It isn't an altermagnet, since a translation takes one spin's atoms to the other's, which makes the two spins' bands the same at every k-point. None of the orders that were searched is one.", "The remaining notes are on the crystal's structure and ground state.", "Without a U, the gap in r²SCAN of a compound with moments on an open d shell can be several times too narrow."]}}